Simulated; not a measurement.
{"material": "Fm-3m Cu(111) on Fm-3m Au(111)", "family": "joints between two conductors", "design": {"substrate": "Au", "film": "Cu", "fit": 1}, "method": "One abrupt interface between two stoichiometric slabs in vacuum, at 0 K, with the film strained to the substrate. Indices are on the axes of each space group's standard setting. Each crystal was relaxed beforehand in r²SCAN+rVV10 in VASP. The learned potential PET-MAD ranked its faces and endings, and with D3 chose the arrangement, and but for magnetic metals and some other magnets set the film's thinning and inner displacements and each slab's far face, which DFT holds as they are. r²SCAN+rVV10 in our DFT code (PAW, 480 eV, dipole correction) relaxed up to 6 Å on each side of the interface, and the same atoms of each slab alone, for up to three pairs of endings. The values are those of the pair with the highest work of separation less the cost of its two cuts, which is the potential's less what the bare slabs gain in DFT.", "check_against_measurements": {"summary": "The works were compared with published values for 30 pairs. The 6 pairs of solid elements, whose values rest on estimated surface energies, were 0.27 J/m² off (root mean square), but the 24 of a metal on a carbide, nitride or boride, mostly measured as liquid drops and then raised by 28% (the median by which the solid metals' calculated surface energies exceed their liquids' measured surface tensions), were 1.3 J/m² too high on average, and their differences hardly beat predicting none (1.15 against 1.26 J/m²). The work functions of 41 faces, nearly all of elements, were 0.31 eV off, and 0.11 eV too low on average. Works between other compounds, and the distance, are unchecked. About a fifth of the library was added after this comparison: most of its magnets, ordered alloys and semimetals, every crystal of over 24 atoms, and those with Pr, Nd or a noble gas.", "properties": {"work of separation": {"bar": "missed, with an error in a change of 1.18 J/m², against a bar of 0.45 and 1.44 for predicting no change", "least_change_taken_as_resolved": "1.45 J/m²"}, "contact potential": {"bar": "missed, with an error in a change of 0.41 eV, against a bar of 0.30 and 0.82 for predicting no change", "least_change_taken_as_resolved": "0.45 eV"}}}, "warnings": ["Nothing tests how far the two crystals would react in time, or whether this interface could be grown. Other faces, endings or oxygen contents can give very different values."], "substrate": {"formula": "Au", "space_group": "Fm-3m", "lattice_lengths_A": [4.112, 4.112, 4.112], "face": "(111)", "cells_in_the_ending": 1, "outer_planes_before_relaxing": "Au, Au at 2.4 Å", "bare_work_function_eV": 5.28}, "film": {"formula": "Cu", "space_group": "Fm-3m", "lattice_lengths_A": [3.569, 3.569, 3.569], "face": "(111)", "cells_in_the_ending": 1, "outer_planes_before_relaxing": "Cu, Cu at 2.1 Å", "note": "The lattice lengths are the unstrained crystal's, and the bare levels the strained film's.", "bare_work_function_eV": 4.93}, "fit": "4 cells of Cu(111) on 3 of Au(111), with [1-10] along [1-21], in 22.0 Å² and 39 atoms; the film is strained by −0.2% and −0.2% in the plane and +0.2% along its normal", "values": {"work_of_separation_J_per_m2": 2.87, "shortest_distance_across_A": 2.5, "contact_potential_eV": -0.35}, "standard_errors": {}, "definitions": {"work_of_separation_J_per_m2": "The energy to part the interface into two relaxed slabs, with the film still strained.", "shortest_distance_across_A": "The shortest distance between an atom of the substrate and one of the film.", "contact_potential_eV": "The film's work function less the substrate's, on the bare faces that join."}, "search": ["the learned potential PET-MAD, with D3's dispersion, relaxed 32 placings, and has a work of separation of 2.95 J/m² for this one"], "other_endings": [], "bonding": "shortest distance across 2.50 Å (Cu–Au, the film's atom first); contacts within 1.17 times their covalent radii and 0.7 Å of both atoms' shortest: Cu–Au 31.9 per nm² at 2.50–2.69 Å", "structure": {"cell_A": [[0.0, 5.036, 0.0], [-4.361, -2.518, 0.0], [0.0, 0.0, 35.84]], "symbols": "Au Au Au Au Au Au Au Au Au Au Au Au Au Au Au Cu Cu Cu Cu Cu Cu Cu Cu Cu Cu Cu Cu Cu Cu Cu Cu Cu Cu Cu Cu Cu Cu Cu Cu", "substrate_atoms": 15, "positions_from_the_learned_potential_A": [[-2.91, 1.68, 6.87], [-2.91, -0.0, 9.3], [-1.45, 0.84, 11.67], [-2.89, 1.68, 14.05], [-2.89, 0.01, 16.48], [-4.36, -0.84, 6.87], [-4.36, 2.51, 9.3], [-2.91, 3.36, 11.67], [-4.36, -0.83, 14.05], [-4.35, 2.52, 16.39], [-1.45, 4.19, 6.87], [-1.45, 2.51, 9.3], [0.0, 3.36, 11.67], [-1.46, -0.84, 14.05], [-1.44, 2.52, 16.48], [-0.69, 3.8, 28.97], [-1.42, 0.03, 26.93], [-2.14, -1.23, 24.9], [-0.69, 3.81, 22.85], [-1.43, 0.03, 20.83], [-2.14, -1.23, 18.73], [-0.69, 1.29, 28.97], [-1.42, 2.54, 26.93], [-2.14, 1.29, 24.9], [-0.69, 1.29, 22.85], [-1.41, 2.55, 20.77], [-2.14, 1.29, 18.73], [-2.87, 2.55, 28.97], [-3.6, -1.23, 26.93], [-4.32, -2.49, 24.9], [-2.86, 2.55, 22.85], [-3.59, -1.21, 20.82], [-4.32, -2.48, 18.89], [-2.87, 0.03, 28.97], [-3.6, 1.28, 26.93], [-4.32, 0.03, 24.9], [-2.87, 0.03, 22.87], [-3.59, 1.28, 20.83], [-4.33, 0.04, 18.73]], "relaxed_positions_A": [[-2.91, 1.68, 6.87], [-2.91, -0.0, 9.3], [-1.45, 0.84, 11.67], [-2.88, 1.67, 14.03], [-2.88, 0.01, 16.47], [-4.36, -0.84, 6.87], [-4.36, 2.51, 9.3], [-2.91, 3.36, 11.67], [-4.34, -0.83, 14.03], [-4.34, 2.52, 16.35], [-1.45, 4.19, 6.87], [-1.45, 2.51, 9.3], [0.0, 3.36, 11.67], [-1.45, -0.85, 14.03], [-1.43, 2.52, 16.46], [-0.7, 3.78, 28.97], [-1.43, 0.0, 26.94], [-2.15, -1.25, 24.91], [-0.69, 3.79, 22.85], [-1.42, 0.04, 20.8], [-2.14, -1.22, 18.71], [-0.7, 1.27, 28.97], [-1.43, 2.52, 26.94], [-2.15, 1.27, 24.91], [-0.69, 1.28, 22.85], [-1.41, 2.55, 20.76], [-2.14, 1.29, 18.71], [-2.88, 2.52, 28.97], [-3.61, -1.25, 26.94], [-4.33, -2.51, 24.91], [-2.87, 2.54, 22.85], [-3.58, -1.21, 20.8], [-4.32, -2.48, 18.85], [-2.88, 0.01, 28.97], [-3.61, 1.26, 26.94], [-4.33, 0.01, 24.91], [-2.87, 0.02, 22.86], [-3.58, 1.28, 20.8], [-4.32, 0.04, 18.71]], "largest_force_eV_per_A": 0.013}, "run_times": ["structure search with the learned potential PET-MAD and D3 (39 atoms): 75 s on 16 vCPUs (AMD EPYC).", "r²SCAN+rVV10 relaxation of a slab in our DFT code, 3 runs (15 to 39 atoms): 33 to 63 s each on 16 vCPUs (AMD EPYC, Intel Xeon).", "r²SCAN+rVV10 single point of a slab in our DFT code, 3 runs (15 to 39 atoms): 71 to 99 s each on 16 vCPUs (AMD EPYC, Intel Xeon)."]}